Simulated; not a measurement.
{"material": "P4/mmm CuAu(110) on Pnma BaCu₂Se₂(100)", "family": "metals on semiconductors and insulators", "design": {"substrate": "BaCu2Se2", "film": "CuAu", "fit": 1}, "method": "One abrupt interface between two stoichiometric slabs in vacuum, at 0 K, with the film strained to the substrate. Indices are on the axes of each space group's standard setting. Each crystal was relaxed beforehand in r²SCAN+rVV10 in VASP. The learned potential PET-MAD ranked its faces and endings, and with D3 chose the arrangement, and but for magnetic metals and some other magnets set the film's thinning and inner displacements and each slab's far face, which DFT holds as they are. r²SCAN+rVV10 in our DFT code (PAW, 480 eV, dipole correction) relaxed up to 6 Å on each side of the interface, and the same atoms of each slab alone, for up to three pairs of endings. The values are those of the pair with the highest work of separation less the cost of its two cuts, which is the potential's less what the bare slabs gain in DFT. Band edges are those of the unstrained bulk crystals in HSE06, plus any spin–orbit shift from r²SCAN in VASP, lined up by the atoms' potentials in each slab's middle, and followed to the interface along any field there.", "check_against_measurements": {"summary": "The barriers were compared with published measurements on 249 pairs, whatever face was measured and with a pair's two barriers related by its measured gap, and were 0.45 eV off for electrons and 0.53 for holes (root mean square), with the largest misses on wide gaps. Their differences between two substrates under one metal beat predicting none, though for electrons only narrowly without the gaps of over 5 eV, but those between two metals on one substrate didn't: they were 0.44 eV off against 0.38, though 70% of those measured at 0.2 eV or more had the right sign. The works were compared with those of 62 pairs, mostly from liquid drops on ceramics or glass and then raised by 28% (the median by which the solid metals' calculated surface energies exceed their liquids' measured surface tensions), and were 0.76 J/m² too high on average, most of all on nitrides, SiC and diamond, and their differences were worse than predicting none (1.04 against 0.54 J/m²). The dipole is unchecked. Where two metals' barriers were calculated to differ by 0.65 eV or more, the measured difference was typically a third of that, so a ranking of metals is the calculation's, and may not hold in real contacts. The 25 electron barriers that were calculated at 0.6 eV or less, with 1.5 eV or more for holes, were 0.5 eV too low on average. About a fifth of the library was added after this comparison: most of its magnets, ordered alloys and semimetals, every crystal of over 24 atoms, and those with Pr, Nd or a noble gas. Eleven electron barriers with those metals, seven of them Cr's, were then 0.77 eV off, or 0.43 without Cr on BN, which was 2.2 eV too low. Three more were stopped unfinished.", "properties": {"electron barrier": {"bar": "missed, with an error in a change of substrate of 0.63 eV, against a bar of 0.40 and 1.31 for predicting no change", "least_change_taken_as_resolved": "0.65 eV"}, "hole barrier": {"bar": "missed, with an error in a change of substrate of 0.80 eV, against a bar of 0.40 and 1.71 for predicting no change", "least_change_taken_as_resolved": "0.8 eV"}}, "failed": {"a barrier's change between two metals on one substrate": "an error of 0.44 eV, against a bar of 0.40 and 0.38 for predicting no change", "work of separation": "an error in a change of 1.04 J/m², against a bar of 0.45 and 0.54 for predicting no change"}}, "warnings": ["Nothing tests how far the two crystals would react in time, or whether this interface could be grown. Other faces, endings or oxygen contents can give very different values."], "caution": "Some of these results are doubtful; see the notes after them.", "substrate": {"formula": "BaCu2Se2", "space_group": "Pnma", "face": "(100)", "cells_in_the_ending": 1, "outer_planes_before_relaxing": "Cu₂, Se at 0.5 Å, Se at 0.9 Å, Cu₂ at 1.4 Å", "on_the_relaxed_bare_face": "each element's outermost atom lies at a depth of 0.0 Å for Cu, 0.1 Å for Se and 2.7 Å for Ba", "hse06_gap_eV": 1.69, "r2scan_rvv10_gap_without_spin_orbit_coupling_eV": 1.0, "spin_orbit_coupling_included": true, "bare_ionisation_energy_eV": 5.47, "bare_electron_affinity_eV": 3.78}, "film": {"formula": "CuAu", "space_group": "P4/mmm", "face": "(110)", "cells_in_the_ending": 1, "outer_planes_before_relaxing": "CuAu, CuAu at 2.0 Å", "on_the_relaxed_bare_face": "each element's outermost atom lies at a depth of 0.0 Å for Au and 0.1 Å for Cu", "note": "The lattice lengths are the unstrained crystal's, and the bare levels the strained film's.", "bare_work_function_eV": 4.86}, "fit": "3 cells of CuAu(110) on 1 of BaCu₂Se₂(100), with [1-10] along [010], in 44.9 Å² and 86 atoms; the film is strained by +4.6% and +1.9% in the plane and −4.1% along its normal", "values": {"electron_barrier_eV": 0.87, "hole_barrier_eV": 0.82, "work_of_separation_J_per_m2": 1.93, "shortest_distance_across_A": 2.36, "interface_dipole_eV": 0.22}, "standard_errors": {}, "definitions": {"electron_barrier_eV": "The substrate's conduction edge less the Fermi level.", "hole_barrier_eV": "The Fermi level less the substrate's valence edge.", "work_of_separation_J_per_m2": "The energy to part the interface into two relaxed slabs, with the film still strained.", "shortest_distance_across_A": "The shortest distance between an atom of the substrate and one of the film.", "interface_dipole_eV": "How far joining raises the film's levels against the substrate's, from where a common vacuum level puts them."}, "search": ["the learned potential PET-MAD, with D3's dispersion, relaxed 30 placings of 3 pairs of endings, and has a work of separation of 2.01 J/m² for this one", "BaCu₂Se₂ ends, before relaxing and in one cell of its face, in Cu₂, Se at 0.5 Å, Se at 0.9 Å, Cu₂ at 1.4 Å", "CuAu ends, before relaxing and in one cell of its face, in CuAu, CuAu at 2.0 Å", "CuAu's (110) is (100) on the fcc-like axes that are often used for it"], "other_endings": ["in the same DFT with BaCu₂Se₂ ending in Ba, Se at 0.8 Å, Cu₂ at 1.7 Å, Se at 2.1 Å (the cut goes through a plane of Ba₂, and leaves it partly filled, with Ba), which ranks 0.69 J/m² behind: electron barrier 1.24 eV, hole barrier 0.45 eV, dipole +2.22 eV and work of separation 1.28 J/m², with a bare ionisation energy of 3.09 eV for BaCu₂Se₂ and Cu–Se nearest across (its joined cell's furthest atom, of Cu, moved 1.73 Å; less sure, for charge in r²SCAN's own bands and a rearranged joined cell)", "in the same DFT with BaCu₂Se₂ ending in Se, Ba₂ at 0.9 Å, Se at 1.7 Å, Cu₂ at 2.6 Å, which ranks 0.78 J/m² behind: electron barrier 0.97 eV, hole barrier 0.72 eV, dipole +1.64 eV and work of separation 1.15 J/m², with a bare ionisation energy of 3.94 eV for BaCu₂Se₂ and Cu–Se nearest across (its joined cell's furthest atom, of Au, moved 0.36 Å; less sure, for a field in a slab)"], "bonding": "shortest distance across 2.36 Å (Cu–Cu, the film's atom first); contacts within 1.17 times their covalent radii and 0.7 Å of both atoms' shortest: Cu–Cu 13.4 per nm² at 2.36–3.04 Å, Cu–Se 2.2 per nm² at 2.52 Å, Au–Cu 15.6 per nm² at 2.62–2.88 Å, Au–Se 4.5 per nm² at 2.73–2.96 Å", "structure": {"cell_A": [[4.175, 0.0, 0.0], [0.0, 10.752, 0.0], [0.0, 0.0, 48.0]], "symbols": "Se Ba Ba Se Cu Cu Se Se Cu Cu Se Ba Ba Se Cu Cu Se Se Cu Cu Se Ba Ba Se Cu Cu Se Se Cu Cu Se Ba Ba Se Cu Cu Se Se Cu Cu Se Ba Ba Se Cu Cu Se Se Cu Cu Cu Au Cu Au Cu Au Cu Au Cu Au Cu Au Cu Au Cu Au Cu Au Cu Au Cu Au Cu Au Cu Au Cu Au Cu Au Cu Au Cu Au Cu Au", "substrate_atoms": 50, "positions_from_the_learned_potential_A": [[3.13, 4.97, 6.89], [1.04, 7.09, 7.72], [3.13, 2.05, 8.0], [1.04, 10.36, 8.46], [3.12, 4.95, 9.32], [3.13, 9.57, 9.52], [1.04, 3.57, 10.02], [3.13, 7.22, 10.34], [1.04, 1.12, 10.61], [1.04, 5.89, 10.92], [3.13, 0.39, 11.62], [1.04, 8.85, 12.43], [3.13, 3.47, 12.6], [1.04, 5.8, 13.38], [3.13, 0.47, 14.15], [3.13, 6.57, 14.37], [1.04, 1.82, 14.69], [3.13, 8.93, 15.1], [1.04, 4.18, 15.42], [1.04, 10.29, 15.63], [3.13, 4.96, 16.41], [1.04, 7.28, 17.19], [3.13, 1.91, 17.35], [1.04, 10.33, 18.13], [3.13, 4.91, 18.91], [3.13, 9.55, 19.12], [1.04, 3.55, 19.44], [3.13, 7.2, 19.85], [1.04, 1.2, 20.17], [1.04, 5.84, 20.39], [3.13, 0.42, 21.16], [1.04, 8.85, 21.94], [3.13, 3.47, 22.11], [1.04, 5.8, 22.89], [3.13, 0.47, 23.66], [3.13, 6.57, 23.88], [1.04, 1.82, 24.2], [3.13, 8.93, 24.61], [1.05, 4.15, 24.91], [1.04, 10.26, 25.2], [3.14, 4.95, 25.87], [1.07, 7.26, 26.66], [3.11, 1.83, 26.76], [1.02, 10.28, 27.81], [3.08, 4.75, 28.38], [3.09, 10.32, 29.25], [1.01, 3.42, 28.67], [3.23, 7.08, 29.19], [0.93, 1.21, 29.57], [1.0, 5.6, 29.67], [2.96, 10.43, 41.01], [0.87, 1.48, 41.11], [0.87, 10.44, 39.17], [2.96, 1.48, 39.12], [2.95, 10.44, 37.18], [0.87, 1.48, 37.17], [0.86, 10.5, 35.24], [2.96, 1.49, 35.19], [2.93, 10.45, 33.26], [0.88, 1.51, 33.21], [0.8, 10.34, 31.33], [2.98, 1.38, 31.2], [2.96, 3.27, 41.01], [0.87, 5.06, 41.11], [0.87, 3.27, 39.17], [2.96, 5.06, 39.12], [2.95, 3.27, 37.18], [0.87, 5.06, 37.17], [0.87, 3.25, 35.22], [2.96, 5.03, 35.2], [2.96, 3.22, 33.17], [0.87, 4.97, 33.24], [0.9, 3.23, 31.17], [2.98, 5.01, 31.32], [2.96, 6.85, 41.01], [0.87, 8.64, 41.11], [0.87, 6.85, 39.17], [2.96, 8.64, 39.12], [2.95, 6.85, 37.18], [0.87, 8.64, 37.17], [0.86, 6.81, 35.2], [2.95, 8.65, 35.26], [2.9, 6.85, 33.28], [0.84, 8.72, 33.38], [0.75, 6.98, 31.57], [2.86, 8.71, 31.33]], "relaxed_positions_A": [[3.13, 4.97, 6.89], [1.04, 7.09, 7.72], [3.13, 2.05, 8.0], [1.04, 10.36, 8.46], [3.12, 4.95, 9.32], [3.13, 9.57, 9.52], [1.04, 3.57, 10.02], [3.13, 7.22, 10.34], [1.04, 1.12, 10.61], [1.04, 5.89, 10.92], [3.13, 0.39, 11.62], [1.04, 8.85, 12.43], [3.13, 3.47, 12.6], [1.04, 5.8, 13.38], [3.13, 0.47, 14.15], [3.13, 6.57, 14.37], [1.04, 1.82, 14.69], [3.13, 8.93, 15.1], [1.04, 4.18, 15.42], [1.04, 10.29, 15.63], [3.13, 4.96, 16.41], [1.04, 7.28, 17.19], [3.13, 1.91, 17.35], [1.04, 10.33, 18.13], [3.13, 4.91, 18.91], [3.13, 9.55, 19.12], [1.04, 3.55, 19.44], [3.13, 7.2, 19.85], [1.04, 1.2, 20.17], [1.04, 5.84, 20.39], [3.13, 0.42, 21.16], [1.04, 8.85, 21.94], [3.13, 3.47, 22.11], [1.04, 5.8, 22.89], [3.13, 0.47, 23.66], [3.13, 6.57, 23.88], [1.04, 1.82, 24.2], [3.13, 8.93, 24.61], [1.04, 4.17, 24.93], [1.03, 10.27, 25.19], [3.12, 4.94, 25.88], [1.06, 7.26, 26.68], [3.1, 1.82, 26.77], [1.01, 10.28, 27.8], [3.03, 4.76, 28.45], [3.09, 10.32, 29.27], [0.98, 3.43, 28.66], [3.19, 7.1, 29.19], [0.93, 1.2, 29.6], [0.94, 5.57, 29.75], [2.98, 10.44, 41.03], [0.89, 1.49, 41.13], [0.89, 10.44, 39.19], [2.98, 1.49, 39.14], [2.97, 10.45, 37.19], [0.89, 1.49, 37.19], [0.88, 10.52, 35.27], [2.98, 1.51, 35.21], [2.96, 10.46, 33.31], [0.9, 1.52, 33.22], [0.86, 10.33, 31.34], [3.0, 1.34, 31.22], [2.98, 3.28, 41.03], [0.89, 5.07, 41.13], [0.89, 3.28, 39.19], [2.98, 5.07, 39.14], [2.97, 3.28, 37.19], [0.89, 5.07, 37.19], [0.88, 3.26, 35.25], [2.98, 5.02, 35.21], [2.98, 3.21, 33.17], [0.89, 4.95, 33.24], [0.92, 3.23, 31.17], [2.98, 5.06, 31.32], [2.98, 6.86, 41.03], [0.89, 8.65, 41.13], [0.89, 6.86, 39.19], [2.98, 8.65, 39.14], [2.97, 6.86, 37.19], [0.89, 8.65, 37.19], [0.88, 6.81, 35.21], [2.98, 8.65, 35.27], [2.95, 6.86, 33.31], [0.88, 8.74, 33.41], [0.85, 6.98, 31.65], [2.93, 8.73, 31.36]], "largest_force_eV_per_A": 0.019}, "notes_on_the_results": {"known_limit": "Against measurements of liquid metals on crystals with a gap, this method's works of separation did worse than predicting no change. They are those of ideal, clean faces, and can be many times the measured ones, above all on diamond, SiC and nitrides. ", "warnings": ["The calculated cell of CuAu differs in shape from its measured one by over 5%, so the fit and the strains may not be the real crystal's."]}, "run_times": ["structure search with the learned potential PET-MAD and D3 (86 atoms): 213 s on 16 vCPUs (AMD EPYC).", "r²SCAN+rVV10 potentials and edges of a bulk crystal in our DFT code (20 atoms): 10 s on 16 vCPUs (AMD EPYC).", "HSE06 band edges of a bulk crystal in our DFT code (20 atoms): 23 s on 60 vCPUs (AMD EPYC).", "r²SCAN+rVV10 relaxation of a slab in our DFT code, 7 runs (36 to 86 atoms): 24 to 560 s each on 16 vCPUs (AMD EPYC, Intel Xeon).", "r²SCAN+rVV10 single point of a slab in our DFT code, 7 runs (36 to 86 atoms): 36 to 714 s each on 16 vCPUs (AMD EPYC, Intel Xeon)."]}